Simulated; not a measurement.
{"formula": "TlAgCa2Cl6", "space_group": "R3", "property": "orbital make-up of the electronic states", "method": {"name": "r²SCAN+rVV10, with Löwdin's projections of the states", "program": "our DFT code", "known_error": "In our tests on 61 crystals, our DFT code and VASP agreed within 0.05 eV on a centre and 1 point on a share nine times in ten, but another choice of orbitals often changes a share by 10 to 60% of itself, and typically moves a centre by 0.1 eV, or by 0.3 for an early metal's d and 0.7 for a metal's p."}, "notes": ["Our DFT code projects the states on free atoms' orbitals, made orthogonal by Löwdin's method, and our own script averages over energy, so counts and shares are approximate.", "A shell's centre is the mean energy of the middle 80% of its filled states, over all its element's atoms, and its marks are the means around their 10% and 90% points. Its count includes its share of the bonds, so a formally empty shell has one too.", "Energies are from the valence-band top, and states are counted down to −12 eV, or −17 for Tl 6s, Tl 6p and Cl 3p. A shell may have gaps between its marks, so its centre is a mean and needn't be a level. Weight in a distant band can pull a mark far out, and the centre too.", "The shares of the highest filled and the lowest empty state are means over any states that are degenerate with them. Those within 0.3 eV can differ, since a flatter band nearby can outweigh that state.", "The empty d shell of Ca is projected on for the shares, and not for the counts.", "The d shell of Ca is wide enough to take in part of the neighbours' states, so its weight in the filled states can be too high.", "These states are calculated without spin–orbit coupling, which would split Tl 6p.", "The remaining notes are on the crystal's structure and ground state.", "r²SCAN+rVV10 puts Cu's and Ag's filled d levels too high, so such a compound's gap is typically 1 to 2 eV too narrow, and can close.", "With spin–orbit coupling a gap in r²SCAN+rVV10 is usually too narrow, so it needn't be nearer the real one than the gap without."], "caution": "Some of these results are doubtful; see the notes after them.", "structure": {"cell": {"a": 7.149, "c": 18.531}, "sites": [["Tl", "3a", 0, 0, 0], ["Ag", "3a", 0, 0, 0.4759], ["Ca", "3a", 0, 0, 0.27], ["Ca", "3a", 0, 0, 0.78], ["Cl", "9b", 0.0091, 0.3589, 0.5305], ["Cl", "9b", 0.0136, 0.589, 0.0324]], "relaxed_in": "r²SCAN+rVV10", "starting_structure": "a calculated one from the Alexandria database"}, "values": {"filled_shells": {"Tl 6s": {"electrons_per_atom": 2.0, "centre_eV": -3.08, "lower_mark_eV": -4.4, "upper_mark_eV": -0.3}, "Tl 6p": {"electrons_per_atom": 0.8, "centre_eV": null, "lower_mark_eV": null, "upper_mark_eV": -1.4}, "Ag 4d": {"electrons_per_atom": 9.9, "centre_eV": -1.19, "lower_mark_eV": -2.8, "upper_mark_eV": -0.1}, "Cl 3p": {"electrons_per_atom": 5.7, "centre_eV": -2.15, "lower_mark_eV": -3.2, "upper_mark_eV": -0.8}}, "shares_within_0.3_eV_of_the_valence_band_top_percent": {"Ag 4d": 49, "Cl 3p": 45, "Tl 6s": 3, "Ca 3d": 1, "the rest": 1}, "shares_within_0.3_eV_of_the_conduction_band_bottom_percent": {"Tl 6p": 45, "Cl 3p": 7, "Ca 3d": 6, "the rest": 42}, "shares_of_the_highest_filled_state_percent": {"Cl 3p": 50, "Ag 4d": 38, "Tl 6s": 10, "Ca 3d": 1, "the rest": 1}, "shares_of_the_lowest_empty_state_percent": {"Tl 6p": 60, "Cl 3p": 5, "Ca 3d": 5, "the rest": 30}}, "ground_state": {"method": "r²SCAN+rVV10", "program": "our DFT code", "energy_above_hull_meV_per_atom": 46, "magnetic_order": "none"}, "notes_on_the_results": {"notes": ["Part of Tl 6p lies far down, among the s bands, which pull its lower mark down to −14.2 eV, and can pull its centre too, which comes out at −4.59 eV, so neither is given as a value.", "The rest of the states lies in shells that aren't named, such as most elements' outer s, or in no orbital, as between the atoms. At the conduction-band bottom it is so large that the named shells are a poor description. Most metals' empty p shells aren't projected on, so their neighbours' counts and shares take in part of that weight."]}, "run_times": {"this_property": ["Our DFT code, r²SCAN+rVV10 single point with density of states, 2 runs (10 atoms, 5×5×5 k-mesh, 10×10×10 k-mesh for the density of states): 53 s each on 16 vCPUs (Intel Xeon).", "Of these, the runs added for the analysis of the shells (methods run: r²SCAN+rVV10) used 14 vCPU-minutes.", "Of these, the runs added for the analysis of the band edges (methods run: r²SCAN+rVV10) used 14 vCPU-minutes.", "A calculation may also rest on runs that weren't added for it."]}}